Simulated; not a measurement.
{"formula": "MnFeF4", "space_group": "Pnc2", "property": "refractive index and optical absorption", "method": {"name": "r²SCAN+U by independent particles, moved to HSE06's gap, without excitons, local fields, phonons or spin–orbit coupling", "program": "dft", "known_error": "We have no test on magnets, and in our tests on 54 other crystals with direct gaps over 1.2 eV, it missed the refractive index measured below the gap by 3% on average."}, "notes": ["In a magnet one shift for all transitions is crude, and those within an ion's own shell, which colour many such crystals, are missing.", "The onsets share the error of HSE06's gap. In our tests on 44 magnetic insulators of 3d metals, HSE06 missed the measured gap, mostly an edge of absorption, by 0.7 eV on average, and was usually too wide.", "The remaining notes are on the crystal's structure and ground state.", "In our tests on five chlorides and bromides, the gap in r²SCAN with a U was up to 1.5 eV too narrow. We have tested no fluoride, whose gap may be several eV too narrow.", "r²SCAN+U can choose the wrong magnetic order, or give one to a crystal that really has none."], "structure": {"cell": {"a": 5.415, "b": 4.881, "c": 5.722}, "sites": [["Mn", "2a", 0, 0, 0], ["Fe", "2b", 0.5, 0, 0.3231], ["F", "4c", 0.1707, 0.222, 0.2804], ["F", "4c", 0.3352, 0.7326, 0.5532]], "relaxed_in": "r²SCAN+U (U = 1.7 eV on Mn and 2.5 eV on Fe)", "starting_structure": "a calculated one from the Alexandria database"}, "values": {"refractive_index_at_long_wavelengths": 1.53, "electronic_permittivity": 2.34, "refractive_index_at_589_nm": 1.54, "refractive_index_at_589_nm_by_polarisation": {"along a": 1.55, "along b": 1.54, "along c": 1.54}, "birefringence_at_long_wavelengths": 0.014, "birefringence_at_589_nm": 0.014, "abbe_number": 58, "onset_of_direct_absorption_at_1_per_μm_eV": 5.19, "onset_above_band_gap_eV": 1.7, "onset_of_direct_absorption_at_10_per_μm_eV": 6.63, "direct_absorption_at_589_nm_per_μm": 0, "efficiency_of_an_ideal_solar_cell_0.5_μm_thick_by_direct_absorption_percent": 0.0}, "ground_state": {"method": "r²SCAN+U", "program": "dft", "energy_above_hull_meV_per_atom": 16, "magnetic_order": "antiferromagnetic"}, "notes_on_the_results": {"notes": ["Every transition is moved up by 0.74 eV, which makes the least direct gap 3.52 eV, as in HSE06. The band gap in HSE06 is 3.49 eV, and without phonons nothing is absorbed between the two.", "The transition across r²SCAN+U's least direct gap, at Γ, is forbidden or nearly so: its Kane energy 2|p|²/m is under 0.01 eV. No transition at that point up to 3.0 eV higher has a mean Kane energy of 1 eV.", "Direct absorption that is under 1 per μm, but can still matter in a thick piece, begins at the least direct gap of 3.52 eV.", "Some polarisation reaches 1 per μm at 5.16 eV, and at 5.30 eV all of them do, a spread of 0.14 eV. By axis, it is first reached at 5.19 eV along a, 5.16 eV along b and 5.30 eV along c.", "Up to 11 eV, the mean ε₂, smoothed by 0.1 eV, has peaks of 0.30 at 5.5 eV, 0.58 at 6.7 eV and 0.84 at 7.8 eV.", "The remaining notes are on the crystal's structure and ground state.", "Another structure of this formula, one built by analogy with a form of MgMnF₄, in space group P2_1/c, lies 15 meV per atom below the crystal."]}, "run_times": {"this_property": ["HSE06 single point with band energies (12 atoms, 54 k-points, bands at 6 k-points, spin-polarised): 55 s on 16 vCPUs (AMD EPYC).", "r²SCAN+U single point with independent-particle optics (12 atoms, 250 k-points, 114 bands, k·p interpolation between the k-points, spin-polarised): 75 s on 16 vCPUs (AMD EPYC).", "r²SCAN+U single point with independent-particle optics (12 atoms, 250 k-points, 1 k-point for the optics, 39 empty bands, spin-polarised): 49 s on 16 vCPUs (AMD EPYC).", "Together these used 48 vCPU-minutes."]}}